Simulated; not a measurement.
{"formula": "Ca6InGa2", "space_group": "Immm", "property": "Bader charges", "method": {"name": "r²SCAN, with Bader's analysis of the density", "program": "our DFT code", "known_error": "In our tests on over 100 crystals, our DFT code's and VASP's mean charges of an element differed by 0.01 e in the median, and by about 0.3 e at most, in perchlorates, where our DFT code's match a calculation with all the electrons."}, "notes": ["Sites are numbered by element in the order of the structure's list, and are given only where an element's atoms differ by 0.05 e or more.", "A Bader charge is not an oxidation state: in a salt it's usually smaller, and in an alloy it also counts how the atoms share the space.", "Our own script averages the atoms' charges, and gives any maximum of the density on a bond between two like atoms of a non-metal or metalloid to those atoms."], "caution": "Some of these results are doubtful; see the notes after them.", "structure": {"cell": {"a": 9.996, "b": 10.159, "c": 11.15}, "sites": [["Ca", "8l", 0, 0.1909, 0.2495], ["Ca", "8m", 0.3148, 0, 0.336], ["Ca", "8n", 0.2817, 0.1808, 0], ["In", "2a", 0, 0, 0], ["In", "2c", 0.5, 0.5, 0], ["Ga", "4g", 0, 0.32, 0], ["Ga", "4j", 0.5, 0, 0.1145]], "relaxed_in": "r²SCAN", "starting_structure": "a calculated one from the Alexandria database"}, "values": {"mean_charges_e": null}, "ground_state": {"method": "r²SCAN", "program": "our DFT code", "energy_above_hull_meV_per_atom": 34, "magnetic_order": "ferromagnetic", "kind_of_order_is_decided_in_this_method": false}, "notes_on_the_results": {"notes": ["A run for this analysis departs from the ground state's: a moment differs by 0.40 μB. So one of the two isn't converged, or they are in different states. For that reason its figures, which follow, don't count as the crystal's values.", "Bader charges, in e, as each element's mean: Ca +1.22, In −2.64 and Ga −2.35.", "Where an element's atoms differ, their charges by site are: Ca1 +1.17, Ca2 +1.23, Ca3 +1.27, In1 −2.12, In2 −3.16, Ga1 −2.50 and Ga2 −2.20.", "The atoms' regions have mean volumes, in Å³, of: Ca 19.0, In 67.3 and Ga 50.9.", "The remaining notes are on the crystal's structure and ground state.", "The magnetic order is undecided, since no order with opposed spins was tried. DFT often gives a metal weak moments that the real one lacks, so this one's may not be real."]}, "run_times": {"this_property": ["Our DFT code, r²SCAN single point with Bader charges, 2 runs (18 atoms, 192 k-points, spin-polarised): 3.0 to 3.2 min each on 16 vCPUs (Intel Xeon)."]}}